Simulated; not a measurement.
{"formula": "ZrNiZn2", "space_group": "Pmmn", "property": "electric field gradients and quadrupole couplings", "method": {"name": "r²SCAN", "program": "our DFT code", "known_error": "In our tests on 74 crystals, 83 quadrupole couplings of various elements lay typically 10% from the measured ones, and within 25% four times in five, though small ones can be far off."}, "notes": ["The gradients are for atoms at rest. Vzz is the tensor's principal value of largest size. A coupling is the size of eQVzz/h, for the isotope's tabulated quadrupole moment Q (Stone, IAEA, INDC(NDS)-0833, 2021).", "The gradient at Ni is less sure than the known error says. In our repeats of gradients over 0.3 × 10²¹ V/m² that passed our other checks, our DFT code's and VASP's sizes differed by over a quarter at 17 of 48 sites of Ni and 12 of 44 of Ir, against 4% of all others."], "caution": "Some of these results are doubtful; see the notes after them.", "values": {"sites": {"Zr": {"Vzz_1e21_V_per_m2": -5.04, "asymmetry": 0.68, "isotope": "91Zr", "quadrupole_coupling_size_MHz": 21.5, "highest_NQR_line_MHz": 5.98}, "Ni": {"Vzz_1e21_V_per_m2": -0.72, "asymmetry": 0.22, "isotope": "61Ni", "quadrupole_coupling_size_MHz": 2.82, "highest_NQR_line_MHz": 1.42}, "Zn": {"Vzz_1e21_V_per_m2": 4.18, "asymmetry": 0.17, "Vzz_axis": "at 72° to its shortest bond (to Zn)", "isotope": "67Zn", "quadrupole_coupling_size_MHz": 12.3, "highest_NQR_line_MHz": 3.68}}}, "structure": {"origin_choice": 2, "cell": {"a": 4.061, "b": 5.322, "c": 5.621}, "sites": [["Zr", "2a", 0.25, 0.25, 0.0767], ["Ni", "2b", 0.25, 0.75, 0.2351], ["Zn", "4e", 0.25, 0.4998, 0.6266]], "relaxed_in": "r²SCAN", "starting_structure": "a calculated one from the Alexandria database"}, "ground_state": {"method": "r²SCAN", "program": "our DFT code", "energy_above_hull_meV_per_atom": 36, "magnetic_order": "none"}, "notes_on_the_results": {"notes": ["At Zr and Ni, a coarser mesh of k-points may change the gradient by up to a quarter, or by 0.04 × 10²¹ V/m² where it is small.", "The remaining notes are on the crystal's structure and ground state.", "Another structure of this formula, one from Alexandria in space group Cmcm, lies 13 meV per atom below the crystal."]}, "run_times": {"this_property": ["Our DFT code, r²SCAN single point with electric field gradients, 2 runs (8 atoms): 9 s (1,584 k-points) and 22 s (3,300 k-points) on 16 vCPUs (AMD EPYC)."]}}